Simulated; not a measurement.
{"formula": "CrNi5", "space_group": "Cmmm", "property": "electric field gradients and quadrupole couplings", "method": {"name": "r²SCAN", "program": "our DFT code", "known_error": "In our tests on 74 crystals, none a known magnet or with a U, 83 quadrupole couplings lay typically 10% from the measured ones, but small ones can be far off, and in four salts with nearly degenerate d orbitals Fe's Mössbauer splittings were mostly 1.6 to 3 times too large."}, "notes": ["The gradients are for atoms at rest. Vzz is the tensor's principal value of largest size. A coupling is the size of eQVzz/h, for the isotope's tabulated quadrupole moment Q (Stone, IAEA, INDC(NDS)-0833, 2021). A site's number counts its element's sites in the structure's order.", "The gradients are those of the magnetic state, whose order, uneven filling of the orbitals or slight distortion can give a site a gradient or an asymmetry that the structure's symmetry forbids. Where it makes a site's atoms differ, the largest is given. An NQR line leaves out the hyperfine field of that order, which would split it.", "The remaining notes are on the crystal's structure and ground state.", "r²SCAN puts the magnetic metals Cr, Fe and Co too low in energy beside many of their compounds, so one that has been made can seem unstable, most of all where that element is among its competing phases.", "r²SCAN can give a metal moments that are too large, or that the real one lacks, and can choose the wrong order."], "caution": "Some of these results are doubtful; see the notes after them.", "values": {"sites": {"Cr": {"Vzz_1e21_V_per_m2": 1.46, "asymmetry": 0.16, "Vzz_axis": "along b", "isotope": "53Cr", "quadrupole_coupling_size_MHz": 5.31, "highest_NQR_line_MHz": 2.67}, "Ni1": {"Vzz_1e21_V_per_m2": -1.19, "asymmetry": 0.45, "isotope": "61Ni", "quadrupole_coupling_size_MHz": 4.66, "highest_NQR_line_MHz": 2.4}, "Ni2": {"Vzz_1e21_V_per_m2": -0.45, "asymmetry": 0.73, "isotope": "61Ni", "quadrupole_coupling_size_MHz": 1.77, "highest_NQR_line_MHz": 0.963}, "Ni3": {"Vzz_1e21_V_per_m2": 0.48, "asymmetry": 0.6, "isotope": "61Ni", "quadrupole_coupling_size_MHz": 1.87, "highest_NQR_line_MHz": 0.989}}}, "structure": {"cell": {"a": 3.505, "b": 10.517, "c": 3.528}, "sites": [["Cr", "2a", 0, 0, 0], ["Ni", "2c", 0.5, 0, 0.5], ["Ni", "4i", 0, 0.3333, 0], ["Ni", "4j", 0, 0.1688, 0.5]], "relaxed_in": "r²SCAN", "starting_structure": "a calculated one from the Alexandria database"}, "ground_state": {"method": "r²SCAN", "program": "our DFT code", "energy_above_hull_meV_per_atom": 28, "magnetic_order": "ferromagnetic", "kind_of_order_is_decided_in_this_method": false}, "notes_on_the_results": {"notes": ["By Löwdin's projections, Cr's d orbitals hold 5.19 electrons, and dxy + dx²−y² − (dxz + dyz)/2 − dz² is +0.08, with z along the axis of Vzz. These counts move charge from anions to cations, so they compare only between sites with like neighbours, and to about 0.03 electron. A positive imbalance makes Vzz more positive, but uneven p orbitals, which aren't counted, often outweigh it.", "The gradient at Ni1, Ni2 and Ni3 is less sure than the known error says. In our repeats of gradients over 0.3 × 10²¹ V/m² that passed our other checks, our DFT code's and VASP's sizes differed by over a quarter at 17 of 48 sites of Ni and 12 of 44 of Ir, against 4% of all others.", "At Ni1, Ni2 and Ni3, a coarser mesh of k-points may change the gradient by up to a quarter, or by 0.04 × 10²¹ V/m² where it is small.", "The remaining notes are on the crystal's structure and ground state.", "The magnetic order is undecided, since the lowest states are too close to rank with confidence."]}, "run_times": {"this_property": ["Our DFT code, r²SCAN single point with electric field gradients, 2 runs (6 atoms, spin-polarised): 59 s (2,808 k-points) and 92 s (6,048 k-points) on 16 vCPUs (AMD EPYC).", "Our DFT code, r²SCAN single point (6 atoms, 1,536 k-points, spin-polarised): 43 s on 16 vCPUs (AMD EPYC).", "Together these used 52 vCPU-minutes."]}}